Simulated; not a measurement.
{"material": "amorphous SiO₂/largely crystalline HfO₂ with an oxide layer of 75% La and 25% Mg", "family": "dipole layers between amorphous silica and largely crystalline hafnia", "design": {"dopant": "La", "codopant": "Mg", "share": 25}, "added_cations_1e14_per_cm2": {"La": 5.44, "Mg": 1.81}, "method": "Learned potentials made this structure. NEP89 quenched the two films, and PET-MAD relaxed them, and then, with every mass set to 25 u, melted the middle of the stack at 5000 K, held it at 3200 K for 4.5 ps, cooled it to 1400 K in 9 ps and then to 100 K, and relaxed it. r²SCAN at 500 eV (PAW, Γ point, dipole correction) then relaxed it for up to 12 steps, towards 0.12 eV/Å. Atoms tagged 0 stayed where the potentials put them, and those tagged 2 moved as one body. The undoped stacks' and crystalline oxides' values were calculated beforehand in the DFT code, with the same PAW files. A threshold shift is the vacuum step of a blank, which is the same stack with a layer of HfO₂, less this stack's.", "check_against_measurements": "This method missed its check: for six elements, differences between mean shifts were 0.32 V off, where 0.25 was allowed and predicting no change gives 0.44. That supports a large change's direction, and not its size. The other quantities are unchecked.", "limits": "There is no silicon channel, gate metal or fixed charge, and the layer was put at the interface by hand. The potentials have no explicit long-range electrostatics. PET-MAD's energies favour large dipoles more than r²SCAN's do, so it probably exaggerates differences between layers. The slab's free faces can set its gap. The melt's height is fixed by an assumed volume for each oxide, which the added thickness mostly repeats.", "note": "This is one small glass. Its step scatters from glass to glass by 0.6 to 1.2 V, depending on the layer, so only the mean of many is a prediction. A state's shares are as the DFT code divides it among the atoms, and another division would give other shares.", "zero_of_the_shifts": "The blank only adds HfO₂ to HfO₂, which should shift nothing, yet its vacuum step lies 0.26 ± 0.05 V from that of the stack with no layer, for an unknown cause. So the zero of these shifts is unsure by about that much, and those from the blank were mostly more negative than the measured ones.", "threshold_shift_of_all_cells_V": {"mean": -0.544, "standard_error": 0.069, "cells": 126, "mean_from_the_stack_with_no_layer": -0.279}, "r2SCAN": {"vacuum_step_hafnia_less_silica_eV": -3.054, "slab_gap_eV": 2.872, "highest_filled_state_shares": {"O": 0.94, "Si": 0.04, "Hf": 0.0, "Mg": 0.0, "La": 0.02}, "lowest_empty_state_shares": {"O": 0.39, "Si": 0.0, "Hf": 0.61, "Mg": 0.0, "La": 0.0}, "threshold_shift_V": 1.469, "largest_force_left_eV_per_angstrom": 0.072, "dopants": {"La": {"effective_coordination_number": 4.69, "oxygen_bond_angstrom": 2.371, "share_of_its_oxygens_on_Si": 0.67, "share_of_its_oxygens_on_Hf": 0.38}, "Mg": {"effective_coordination_number": 4.19, "oxygen_bond_angstrom": 2.005, "share_of_its_oxygens_on_Si": 0.75, "share_of_its_oxygens_on_Hf": 0.25}}, "Si_O_Si_bridges": 38, "oxygens_on_one_Si": 20, "O_O_bonds": 0}, "structure_from_the_learned_potentials": {"cell_angstrom": [10.5, 10.5, 29.0], "elements": "O O Si O O O O Si O O O Si O O O Si O Si Si O O O O O O O Si O Si Si O O O Si O O Si O Si O Si O O O O Si O O Si O Si O O O O Si O O Si O O Si Si O O Si Si O Si Si O O O Hf O Hf O Hf Hf Hf Hf Hf O O O O O Hf O O O O O O O Hf O Hf O Hf O Hf O O Hf O Hf O Hf O O O Hf O O O O Hf O O O O O Hf O Hf Hf O O O Hf O Hf O O O O Hf O Hf O O O O Mg O O La O La La O La La O O Mg O O O La O O", "tags": "0111011001111001111101001101100101010000011001100000110001111011000011011112221212222212111212112221222111221211112221221212112112111111222221211111111111111111111", "positions_angstrom": [[8.967, 6.445, 8.163], [6.982, 1.434, 12.625], [9.165, 4.598, 11.748], [4.984, 6.656, 9.808], [9.405, 0.626, 8.049], [8.007, 10.24, 15.269], [9.17, 5.022, 10.236], [9.169, 3.607, 6.294], [5.308, 5.463, 5.335], [5.058, 0.548, 13.972], [8.848, 7.984, 14.081], [8.421, 9.522, 13.89], [5.567, 8.238, 15.255], [7.286, 8.563, 7.927], [1.901, 3.538, 7.576], [0.063, 1.189, 13.595], [8.485, 0.761, 10.467], [2.048, 4.327, 8.99], [9.619, 0.013, 9.516], [2.911, 9.53, 9.744], [4.008, 9.13, 7.416], [3.632, 4.653, 9.088], [6.119, 5.39, 7.768], [0.86, 5.498, 8.836], [7.034, 9.361, 12.973], [5.326, 10.367, 11.311], [3.455, 10.267, 8.411], [7.847, 4.361, 15.982], [3.974, 8.095, 15.498], [6.698, 5.622, 6.216], [3.082, 10.198, 5.254], [0.491, 0.223, 10.26], [2.336, 0.606, 7.587], [7.616, 1.901, 11.181], [7.866, 4.524, 5.869], [8.29, 3.255, 11.738], [9.377, 0.523, 6.422], [7.292, 7.122, 5.86], [1.704, 3.716, 5.973], [3.676, 7.601, 5.12], [1.979, 0.696, 5.992], [2.092, 9.925, 18.287], [8.643, 5.831, 12.678], [3.804, 6.419, 7.3], [4.608, 0.813, 8.934], [1.414, 3.371, 11.988], [3.96, 2.07, 11.402], [8.884, 2.026, 5.97], [8.414, 7.812, 8.837], [9.402, 3.874, 7.879], [4.685, 5.792, 8.491], [0.396, 0.261, 5.845], [1.676, 3.543, 10.386], [0.845, 1.864, 12.333], [2.661, 4.949, 5.41], [9.754, 5.168, 8.784], [0.123, 4.007, 5.612], [0.341, 7.572, 12.353], [4.947, 1.274, 10.432], [3.77, 7.092, 16.82], [7.714, 7.445, 10.253], [7.172, 8.71, 6.293], [9.838, 6.876, 13.373], [6.313, 2.196, 10.273], [8.358, 9.813, 5.924], [4.127, 9.036, 5.799], [3.829, 6.07, 5.717], [2.122, 2.226, 5.417], [7.58, 3.508, 17.366], [6.016, 0.126, 12.758], [5.762, 9.239, 5.627], [9.55, 8.895, 9.254], [1.798, 7.38, 18.842], [1.826, 0.273, 16.244], [3.822, 9.878, 20.159], [3.897, 9.389, 22.345], [0.395, 5.507, 23.825], [2.144, 1.552, 23.448], [3.65, 8.457, 18.433], [7.392, 4.145, 22.355], [5.812, 5.518, 19.622], [2.145, 6.804, 23.453], [9.135, 5.555, 21.873], [7.397, 7.952, 23.88], [9.132, 0.304, 21.862], [0.394, 7.95, 23.876], [3.113, 7.451, 14.331], [0.394, 4.141, 22.35], [7.371, 9.537, 20.258], [2.43, 2.267, 18.819], [7.343, 1.555, 19.798], [5.647, 8.274, 22.064], [4.175, 6.913, 19.639], [2.144, 5.554, 21.87], [9.715, 2.19, 14.525], [0.255, 8.632, 18.25], [7.392, 2.7, 23.878], [7.394, 9.39, 22.345], [9.141, 3.028, 22.061], [8.996, 5.444, 19.757], [9.144, 8.274, 22.061], [0.393, 9.39, 22.347], [7.389, 0.258, 23.819], [4.26, 4.186, 15.79], [7.493, 8.132, 18.72], [0.524, 4.049, 16.376], [9.14, 1.554, 23.447], [5.643, 3.028, 22.064], [1.874, 0.652, 19.843], [5.646, 5.556, 21.872], [5.69, 9.277, 18.29], [0.601, 9.069, 16.423], [0.645, 3.224, 18.142], [0.356, 1.409, 17.11], [3.896, 0.255, 23.818], [2.146, 3.025, 22.058], [0.395, 2.698, 23.871], [8.989, 0.557, 19.804], [5.642, 0.305, 21.86], [3.895, 7.949, 23.876], [7.373, 4.36, 20.288], [2.145, 8.275, 22.061], [7.41, 6.841, 20.211], [5.646, 6.804, 23.458], [8.915, 9.727, 18.216], [3.98, 3.069, 17.561], [5.642, 1.55, 23.448], [0.104, 1.775, 19.756], [4.049, 4.388, 20.139], [0.386, 0.257, 23.818], [5.744, 0.351, 19.736], [0.474, 4.693, 19.951], [2.456, 5.634, 19.689], [0.326, 9.674, 20.17], [3.557, 9.503, 16.261], [2.442, 4.59, 17.967], [7.391, 5.508, 23.835], [9.143, 6.805, 23.457], [3.891, 2.697, 23.878], [3.895, 4.141, 22.352], [2.142, 0.302, 21.865], [5.008, 1.442, 18.271], [3.894, 5.507, 23.827], [6.068, 3.998, 17.952], [9.614, 4.156, 15.048], [8.936, 3.902, 18.304], [7.589, 1.943, 16.966], [6.03, 5.815, 15.588], [9.576, 10.429, 13.128], [6.14, 7.07, 11.628], [2.134, 5.454, 15.364], [3.3, 1.729, 16.262], [1.632, 9.399, 11.516], [4.668, 3.197, 13.314], [6.45, 6.61, 17.926], [1.28, 0.417, 14.354], [9.132, 1.083, 16.148], [5.686, 5.231, 13.317], [10.438, 5.938, 14.552], [2.49, 3.891, 13.086], [5.76, 0.22, 16.166], [0.109, 4.288, 12.358], [9.376, 7.091, 18.544]]}, "structure_after_r2SCAN": {"cell_angstrom": [10.5, 10.5, 29.0], "elements": "O O Si O O O O Si O O O Si O O O Si O Si Si O O O O O O O Si O Si Si O O O Si O O Si O Si O Si O O O O Si O O Si O Si O O O O Si O O Si O O Si Si O O Si Si O Si Si O O O Hf O Hf O Hf Hf Hf Hf Hf O O O O O Hf O O O O O O O Hf O Hf O Hf O Hf O O Hf O Hf O Hf O O O Hf O O O O Hf O O O O O Hf O Hf Hf O O O Hf O Hf O O O O Hf O Hf O O O O Mg O O La O La La O La La O O Mg O O O La O O", "tags": "0111011001111001111101001101100101010000011001100000110001111011000011011112221212222212111212112221222111221211112221221212112112111111222221211111111111111111111", "positions_angstrom": [[8.967, 6.445, 8.163], [7.124, 1.296, 12.619], [9.272, 4.461, 11.758], [4.982, 6.648, 9.81], [9.405, 0.626, 8.049], [8.383, 10.037, 15.091], [9.282, 4.985, 10.283], [9.169, 3.607, 6.294], [5.308, 5.463, 5.335], [5.291, 0.129, 13.84], [9.175, 7.798, 14.062], [8.762, 9.306, 13.714], [6.024, 7.887, 14.824], [7.286, 8.563, 7.927], [1.901, 3.538, 7.576], [0.433, 0.926, 13.44], [8.57, 0.684, 10.475], [2.057, 4.339, 8.968], [9.688, -0.021, 9.48], [3.004, 9.467, 9.731], [4.008, 9.13, 7.416], [3.64, 4.654, 9.08], [6.119, 5.39, 7.768], [0.86, 5.498, 8.836], [7.413, 9.207, 12.763], [5.596, 10.202, 11.173], [3.455, 10.267, 8.411], [8.336, 4.017, 15.701], [4.454, 7.836, 15.169], [6.698, 5.622, 6.216], [3.082, 10.198, 5.254], [0.583, 0.174, 10.169], [2.336, 0.606, 7.587], [7.695, 1.82, 11.16], [7.866, 4.524, 5.869], [8.341, 3.173, 11.714], [9.377, 0.523, 6.422], [7.292, 7.122, 5.86], [1.704, 3.716, 5.973], [3.676, 7.601, 5.12], [1.979, 0.696, 5.992], [2.649, 9.668, 18.005], [8.8, 5.627, 12.796], [3.804, 6.419, 7.3], [4.608, 0.813, 8.934], [1.561, 3.25, 11.936], [4.03, 1.8, 11.445], [8.884, 2.026, 5.97], [8.414, 7.812, 8.837], [9.402, 3.874, 7.879], [4.685, 5.792, 8.491], [0.396, 0.261, 5.845], [1.726, 3.528, 10.357], [1.118, 1.706, 12.209], [2.661, 4.949, 5.41], [9.754, 5.168, 8.784], [0.123, 4.007, 5.612], [0.494, 7.207, 12.196], [5.045, 1.118, 10.426], [4.289, 6.81, 16.486], [7.755, 7.398, 10.254], [7.172, 8.71, 6.293], [10.077, 6.634, 13.348], [6.36, 2.12, 10.311], [8.358, 9.813, 5.924], [4.127, 9.036, 5.799], [3.829, 6.07, 5.717], [2.122, 2.226, 5.417], [8.113, 3.229, 17.112], [6.29, -0.109, 12.621], [5.762, 9.239, 5.627], [9.586, 8.861, 9.242], [2.349, 7.123, 18.547], [2.378, 0.009, 15.945], [4.384, 9.588, 19.877], [4.456, 9.122, 22.046], [0.955, 5.241, 23.526], [2.704, 1.286, 23.149], [4.189, 8.184, 18.1], [7.952, 3.878, 22.056], [6.369, 5.259, 19.312], [2.705, 6.538, 23.154], [9.695, 5.288, 21.574], [7.957, 7.686, 23.581], [9.692, 0.038, 21.563], [0.954, 7.684, 23.576], [3.462, 7.317, 14.046], [0.954, 3.875, 22.051], [7.949, 9.255, 19.957], [2.956, 2.019, 18.561], [7.882, 1.278, 19.616], [6.207, 8.008, 21.765], [4.725, 6.627, 19.302], [2.703, 5.287, 21.57], [10.101, 1.842, 14.442], [0.811, 8.383, 17.958], [7.952, 2.433, 23.578], [7.954, 9.124, 22.046], [9.701, 2.762, 21.762], [9.553, 5.192, 19.459], [9.704, 8.008, 21.762], [0.953, 9.123, 22.047], [7.949, -0.009, 23.52], [4.744, 3.931, 15.606], [8.062, 7.866, 18.405], [1.038, 3.718, 16.076], [9.7, 1.287, 23.148], [6.203, 2.761, 21.764], [2.409, 0.392, 19.544], [6.206, 5.29, 21.572], [6.25, 9.022, 17.987], [1.196, 8.776, 16.137], [1.17, 2.965, 17.851], [0.929, 1.095, 16.888], [4.456, -0.012, 23.519], [2.706, 2.758, 21.759], [0.955, 2.431, 23.571], [9.528, 0.307, 19.51], [6.202, 0.038, 21.56], [4.455, 7.683, 23.576], [7.936, 4.109, 20.004], [2.705, 8.008, 21.762], [7.957, 6.586, 19.905], [6.206, 6.537, 23.159], [9.48, 9.502, 17.89], [4.493, 2.838, 17.33], [6.202, 1.284, 23.149], [0.64, 1.516, 19.496], [4.6, 4.12, 19.84], [0.946, -0.01, 23.519], [6.293, 0.07, 19.449], [1.015, 4.441, 19.692], [3.003, 5.379, 19.395], [0.87, 9.411, 19.883], [4.101, 9.21, 16.037], [2.929, 4.339, 17.7], [7.951, 5.241, 23.536], [9.703, 6.538, 23.158], [4.451, 2.43, 23.578], [4.454, 3.875, 22.053], [2.701, 0.036, 21.566], [5.533, 1.212, 18.057], [4.454, 5.24, 23.528], [6.616, 3.742, 17.71], [10.093, 3.836, 14.746], [9.484, 3.669, 18.018], [8.132, 1.642, 16.856], [6.535, 5.527, 15.286], [9.967, 10.147, 12.957], [6.165, 6.951, 11.613], [2.527, 5.31, 15.109], [3.862, 1.457, 16.02], [1.589, 9.121, 11.331], [4.843, 2.937, 13.237], [7.004, 6.36, 17.627], [1.714, 0.158, 14.101], [9.629, 0.709, 16.046], [5.845, 4.998, 13.146], [10.779, 5.753, 14.51], [2.647, 3.805, 13.017], [6.217, 0.023, 15.944], [0.177, 4.022, 12.425], [9.943, 6.845, 18.266]]}, "run_times": ["melt and quench of 2 cells with the learned potential PET-MAD, 64 runs (163 atoms): 2,056 to 5,463 s each on 4 vCPUs (AMD EPYC, Intel Xeon).", "r²SCAN relaxation, 126 runs (163 atoms): 130 to 1,142 s each on 16 vCPUs (AMD EPYC, Intel Xeon).", "HSE06 single point, 4 runs (163 atoms): 418 to 1,018 s each on 16 vCPUs (AMD EPYC, Intel Xeon)."]}